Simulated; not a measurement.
{"formula": "Sc2Au8Al", "space_group": "Immm", "property": "orbital make-up of the electronic states", "method": {"name": "r²SCAN, with Löwdin's projections of the states", "program": "our DFT code", "known_error": "In our tests on 61 crystals, our DFT code and VASP agreed within 0.05 eV on a centre and 1 point on a share nine times in ten, but another choice of orbitals often changes a share by 10 to 60% of itself, and typically moves a centre by 0.1 eV, or by 0.3 for an early metal's d and 0.7 for a metal's p."}, "notes": ["Our DFT code projects the states on free atoms' orbitals, made orthogonal by Löwdin's method, and our own script averages over energy, so counts and shares are approximate.", "A shell's centre is the mean energy of the middle 80% of its filled states, over all its element's atoms, and its marks are the means around their 10% and 90% points. Its count includes its share of the bonds, so a formally empty shell has one too.", "Energies are from the Fermi level, and states are counted down to −12 eV, or −17 for Sc 3d and Al 3p. A shell may have gaps between its marks, so its centre is a mean and needn't be a level. Weight in a distant band can pull a mark far out, and the centre too.", "Densities of states are of both spins, and are converged to about 5%, except beside narrow peaks and in dips. Those at the Fermi level are averaged over about 0.1 eV, so beside a steep edge they take in its tail.", "The d shell of Sc is wide enough to take in part of the neighbours' states, so its weight in the filled states and at the Fermi level can be too high.", "These states are calculated without spin–orbit coupling, which would split Au 5d."], "caution": "Some of these results are doubtful; see the notes after them.", "structure": {"cell": {"a": 4.715, "b": 6.479, "c": 12.965}, "sites": [["Sc", "4i", 0, 0, 0.1994], ["Au", "4g", 0, 0.2245, 0], ["Au", "4j", 0.5, 0, 0.3257], ["Au", "8l", 0, 0.2826, 0.3685], ["Al", "2c", 0.5, 0.5, 0]], "relaxed_in": "r²SCAN", "starting_structure": "a calculated one from the Alexandria database"}, "values": {"filled_shells": {"Sc 3d": {"electrons_per_atom": 1.9, "centre_eV": -2.86, "lower_mark_eV": -6.4, "upper_mark_eV": -0.3}, "Au 5d": {"electrons_per_atom": 9.7, "centre_eV": -4.92, "lower_mark_eV": -6.5, "upper_mark_eV": -3.2}, "Al 3p": {"electrons_per_atom": 2.6, "centre_eV": -4.32, "lower_mark_eV": -7.6, "upper_mark_eV": -0.7}}, "states_at_the_fermi_level_per_eV_per_atom": 0.28, "mean_states_per_eV_per_atom_in_ranges_from_the_fermi_level": {"−1.5 to 0 eV": 0.32, "−0.3 to 0 eV": 0.33, "0 to 0.3 eV": 0.29, "0 to 1.5 eV": 0.42}, "shares_at_the_fermi_level_percent": {"Sc 3d": 37, "Au 5d": 13, "Al 3p": 8, "the rest": 42}, "states_at_the_fermi_level_per_eV_per_atom_of_its_element": {"Sc 3d": 0.56, "Au 5d": 0.05, "Al 3p": 0.25}}, "ground_state": {"method": "r²SCAN", "program": "our DFT code", "energy_above_hull_meV_per_atom": 46, "magnetic_order": "none"}, "notes_on_the_results": {"notes": ["Within 1.5 eV of the Fermi level the density of states, per eV and atom and averaged over about 0.1 eV, is highest (0.64) at the upper end of that range. Within 1.5 eV of the Fermi level it is lowest (0.27) at +0.35 eV.", "The rest of the states lies in shells that aren't named, such as most elements' outer s, or in no orbital, as between the atoms. At the Fermi level it is so large that the named shells are a poor description. Most metals' empty p shells aren't projected on, so their neighbours' counts and shares take in part of that weight."]}, "run_times": {"this_property": ["Our DFT code, r²SCAN single point with density of states (11 atoms, 8×8×8 k-mesh, 15×15×15 k-mesh for the density of states): 60 s on 16 vCPUs (Intel Xeon)."]}}